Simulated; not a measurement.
{"formula": "Ca4SbAsO", "space_group": "I4mm", "property": "piezoelectric response", "method": {"name": "r²SCAN, from the Berry phases and stresses of strained cells, the Born charges and the vibrations at Γ, at 0 K", "program": "dft", "known_error": "In our tests of r²SCAN on three crystals like wurtzite, d₃₃ was 2 to 20% from the measured one, and a soft crystal's coefficients, or those whose electrons' and atoms' parts largely cancel, can be much further off."}, "notes": ["The coefficients are the independent ones of one domain, in Voigt's notation, with x along a and y in the plane of a and b. e is for a held strain, and d for a free crystal. Both change sign in the inverted crystal.", "The values leave out spin–orbit coupling.", "The remaining notes are on the crystal's structure and ground state.", "The gap in r²SCAN is typically 20 to 30% too narrow, by our tests.", "With spin–orbit coupling a gap in r²SCAN is usually too narrow, so it needn't be nearer the real one than the gap without."], "structure": {"cell": {"a": 4.594, "c": 16.121}, "sites": [["Ca", "2a", 0, 0, 0], ["Ca", "2a", 0, 0, 0.3458], ["Ca", "4b", 0, 0.5, 0.1581], ["Sb", "2a", 0, 0, 0.8026], ["As", "2a", 0, 0, 0.5286], ["O", "2a", 0, 0, 0.1462]], "relaxed_in": "r²SCAN", "starting_structure": "a calculated one, made by putting other elements into a structure from the Materials Project or the Crystallography Open Database and relaxing it with the learned potential PET-OMat"}, "values": {"largest_longitudinal_e_C_per_m2": 0.88, "largest_longitudinal_d_pC_per_N": 11.4, "largest_shear_d_pC_per_N": 10.6, "size_of_hydrostatic_d_pC_per_N": 6.6, "largest_longitudinal_g_mV_m_per_N": 78.3, "largest_thickness_coupling_k2_percent": 6.0, "largest_shear_thickness_coupling_k2_percent": 2.7, "largest_clamped_film_e31f_C_per_m2": 0.33, "largest_harvesting_figure_GPa": 0.66, "e_C_per_m2": {"e15": 0.0, "e31": -0.04, "e33": 0.88}, "d_pC_per_N": {"d15": -0.1, "d31": -2.4, "d33": 11.4}, "elastic_constants_GPa": {"C11": 118, "C12": 28.0, "C13": 27.6, "C33": 88.7, "C44": 36.3, "C66": 43.9}}, "ground_state": {"method": "r²SCAN", "program": "dft", "energy_above_hull_meV_per_atom": 1, "magnetic_order": "none"}, "notes_on_the_results": {"notes": ["The longitudinal e is largest in size along c, at +0.88 C/m². Of that, −0.10 comes from the electrons with the atoms held, and +0.98 from the atoms' shifts, to which the vibration at 132 cm⁻¹ (48% Ca, 29% Sb and 16% As, by kinetic energy) gives +0.51.", "A plate's most nearly longitudinal thickness vibration has a coupling k² of up to 6.0%, with the plate's normal along c. Along it, the static permittivity with the cell held is 15.3, and the stiffness against stretching is 89 GPa. A shear thickness vibration's k² is up to 2.7%, with the normal along (x, y, z) = (0.55, 0.00, 0.84). Its motion is along (x, y, z) = (0.79, 0.00, −0.61), with an e of 0.39 C/m² in size and a stiffness at zero field of 36.9 GPa. The static permittivity along that normal is 16.7.", "In a film that its substrate holds in the plane, the transverse coefficient e₃₁,f, which is the charge on its faces for a stretch in the plane, is up to 0.33 C/m² in size, with the film's normal along any direction 58° from c. With that normal, e₃₁,f is +0.33 C/m² for a stretch along (x, y, z) = (−0.54, 0.00, 0.84) if the normal lies between x and z, against −0.06 for one across that. Of the +0.33, −0.08 comes from the electrons with the atoms held, and +0.41 from the atoms' shifts. The harvesting figure e₃₁,f²/ε is up to 0.66 GPa, with the normal along c, where e₃₁,f is 0.31 C/m² in size and the film's relative permittivity is 16.3.", "In size, the largest longitudinal d is 11.4 pC/N, along c. The largest voltage coefficient g of a plate with electrodes on its faces, which is d over the free crystal's permittivity, both along its normal, is 78.3 mV m/N, along c. The largest shear coefficient of any cut is 10.6 pC/N in size, with the field along any direction 35° from c, and the shear in a plane that contains the field. The hydrostatic coefficient, which is the polarisation that an equal pressure on all sides gives, is 6.6 pC/N in size. For a field along the polar axis, in whichever sense gives the larger result, the least of the three principal strain coefficients is −2.4 pC/N."]}, "run_times": {"this_property": ["r²SCAN DFPT Γ-point phonons, permittivity and Born charges with their ground state (7 atoms, 100 k-points, 600-point k-mesh for the density and further k-points of its own for the field's response): 48 s on 16 vCPUs (AMD EPYC).", "r²SCAN single point with Berry-phase polarisation, 5 runs (7 atoms, 7×7×7 k-mesh): 22 to 39 s each on 4 vCPUs, summing to 2.4 min.", "Together these used 22 vCPU-minutes."]}}